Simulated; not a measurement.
{"formula": "Ba2MgGa", "space_group": "Cmcm", "property": "plasma frequency and Fermi velocity", "method": {"name": "r²SCAN", "program": "The DFT code and BoltzTraP2 26.3.1", "known_error": "In our tests on 28 metals, its plasma frequencies missed the measured ones by 13% in the median and were mostly too high, most of all in the magnets Fe and FeSn, at 1.7 and 2.6 times the measured."}, "notes": ["BoltzTraP2 interpolated the bands from 870 irreducible k-points. The sums over the Fermi surface are at 300 K, without spin–orbit coupling. The plasma frequency is Drude's, unscreened. All electrons are taken to have one mean free path λ, which isn't calculated. Correlations that make electrons heavier are left out.", "These are the figures of the magnetic order that is given, and can change much with that order."], "caution": "The crystal's structure or ground state is in some doubt; see the notes after the results.", "values": {"plasma_frequency_eV": 2.45, "rms_fermi_velocity_1e5_m_per_s": 3.63, "resistivity_times_mean_free_path_1e-16_ohm_m2": 32.2, "lowest_plasma_frequency_eV": 1.5, "highest_plasma_frequency_eV": 3.14, "resistivity_times_mean_free_path_along_best_axis_1e-16_ohm_m2": 21.2, "resistivity_times_mean_free_path_along_worst_axis_1e-16_ohm_m2": 74.5, "spin_polarisation_of_current_percent": 31}, "structure": {"cell": {"a": 10.593, "b": 8.633, "c": 6.153}, "sites": [["Ba", "8g", 0.1703, 0.3608, 0.25], ["Mg", "4a", 0, 0, 0], ["Ga", "4c", 0, 0.7223, 0.25]], "relaxed_in": "r²SCAN", "starting_structure": "a calculated one from the Alexandria database"}, "ground_state": {"method": "r²SCAN", "program": "dft", "energy_above_hull_meV_per_atom": 0, "magnetic_order": "ferromagnetic"}, "notes_on_the_results": {"notes": ["The plasma frequency is 3.14 eV along c, 2.41 along b and 1.50 along a, with a root mean square of 2.45.", "The resistivity times λ is 21.2 × 10⁻¹⁶ Ω m² along c, 30.7 along b and 74.5 along a, with a harmonic mean of 32.2.", "The mean plasma frequency is 1.98 eV for the majority spin and 1.43 eV for the minority spin, which add in squares. In these sums the two spins have 0.37 and 0.24 states per eV and atom, with root-mean-square velocities of 3.80 and 3.35 × 10⁵ m/s. With one relaxation time, the current's spin polarisation is 31%, in favour of the majority spin.", "The remaining notes are on the crystal's structure and ground state.", "DFT often gives a metal weak moments that the real one lacks, so this one's may not be real."]}, "run_times": {"this_property": ["r²SCAN single point with band energies, 7 runs (8 atoms, 336 k-points, spin-polarised): from 19 s (bands at 58 k-points) to 56 s (bands at 870 k-points) on 16 vCPUs (AMD EPYC), summing to 4.2 min.", "BoltzTraP2, band interpolation and Boltzmann transport, 4 runs (8 atoms, 13 bands): from 4 s (58 irreducible k-points) to 7 s (870 irreducible k-points) on 4 vCPUs (AMD EPYC), summing to 19 s.", "Together these used 68 vCPU-minutes."]}}